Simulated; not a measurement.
{"formula": "LaIr3Ge2", "space_group": "P6/mmm", "property": "phonon-limited electrical resistivity", "method": {"name": "An attempt at harmonic phonons and their coupling to the electrons by linear response in r²SCAN, without spin–orbit coupling, and then at the Boltzmann equation, whose result our own script scales to the converged plasma energy", "program": "dft", "known_error": "In our tests, several metals that have been made had an imaginary phonon in PBEsol, and of the 48 that didn't, three had one in r²SCAN."}, "notes": ["The DFT code relaxed the crystal again in r²SCAN, where its volume is the same. Linear response gave its harmonic phonons and their coupling to the electrons, on a mesh that stands for a supercell 17 Å wide. The electrons' smearing of 0.4 eV, with which the phonons were calculated, can hide a weak charge-density wave. For the sums over the Fermi surface, the phonons and their coupling were interpolated onto a much denser mesh.", "Spin–orbit coupling is left out, which may matter with Ir."], "caution": "Some of these results are doubtful; see the notes after them.", "structure": {"cell": {"a": 5.685, "c": 3.794}, "sites": [["La", "1a", 0, 0, 0], ["Ir", "3g", 0.5, 0, 0.5], ["Ge", "2c", "1/3", "2/3", 0]], "relaxed_in": "r²SCAN", "starting_structure": "a calculated one from the Materials Project"}, "values": {"resistivity_300K_microohm_cm": null}, "ground_state": {"method": "r²SCAN", "program": "dft", "energy_above_hull_meV_per_atom": 9, "magnetic_order": "none"}, "notes_on_the_results": {"notes": ["No value is given. Its phonons are real at the calculated wavevectors but come out imaginary between them, as they do in a crystal that is nearly unstable, or on a mesh that is too coarse. There were 3 runs, in which the phonons' mesh, the k-points and the Fermi surface's mesh stood for supercells of the following widths. At 11, 34 and 91 Å, some phonons came out imaginary between the calculated wavevectors, and λ was 0.43. At 15, 30 and 121 Å, a calculated phonon was imaginary, at 1.5i meV. At 17, 34 and 102 Å, some phonons came out imaginary between the calculated wavevectors, and λ was 0.45. No larger mesh was tried, by our limits on a calculation's memory and time.", "The run's numbers follow all the same. They may be far off.", "By the Boltzmann equation, phonons give a perfect crystal 23.1 μΩ cm at 300 K, as the inverse of its mean conductivity. It is 59.8 in the plane of a and b, and 10.4 along c.", "Carriers, in r²SCAN: a plasma energy of 4.96 eV, 0.25 states per eV per atom at the Fermi level, and a root mean square speed of 0.82 × 10⁶ m/s. The plasma energy is a root mean square over directions. It is 2.92 in the plane of a and b, and 7.55 along c.", "Scattering: λ = 0.45, and λ_tr = 0.60 with each collision counted by how much it turns the current. Half of λ_tr comes from phonons under 7.2 meV. The lifetime, by Drude's formula, is 8.60 fs.", "In μΩ cm, the resistivity is 1207 λ_tr over the square of the plasma energy in eV, times 0.98 for how fully 300 K excites the phonons, and times 0.80 for the rest: the current favours the states that scatter least, and the bands change within kT of the Fermi level. With only the temperature and the phonons' excitation changed, as in Ziman's formula, it rises by 0.344% per K at 300 K, and falls to 5.00 μΩ cm at 77 K, where that formula errs high. Half of the resistivity at 77 K comes from phonons under 6.5 meV.", "The mean free path, weighted by the current, is 8.43 nm. A square wire 8 nm wide along c, the best of three directions at right angles, would have 13.9 μΩ cm, if its walls scatter every electron diffusely. Wires in other directions may differ: in our two tests on cubic metals, they gave up to 7% more in NiAl, and about twice as much in ReO₃.", "By Drude's formula, the resistivity is scaled from the plasma energy on the Fermi surface's mesh to the converged one. The mean free path isn't scaled, and its change with the mesh isn't given. With an eighth of the points on the mesh for the Fermi surface, the resistivity comes out 3% higher, and changes by up to 8% along single directions, and the wire's differs by 1%. That is usually mostly the coarser mesh's own error, and no error bar. The full mesh's density of states is within 3% of the converged one. These numbers are from the run at 17, 34 and 102 Å. At q = (0.5, 0, 0.5) in the reciprocal axes of the cell that is given, where a distortion would double the primitive cell, the phonons are merely interpolated, so an instability there could be missed. The usual correction of the interpolated phonons, from a finer mesh of k-points, couldn't be had, so they are interpolated plainly, which can put λ a fifth or more off."]}, "run_times": {"this_property": ["r²SCAN single point, 2 runs (6 atoms): 4 s (96 k-points) and 12 s (1,053 k-points) on 4 vCPUs (AMD EPYC).", "r²SCAN relaxation (6 atoms, 490 k-points, 3 steps): 11 s on 4 vCPUs (AMD EPYC).", "r²SCAN DFPT electron–phonon coupling with its ground state, Boltzmann resistivity and Eliashberg equations (6 atoms, 324 k-points, 12-point q-mesh, 6,144-point fine k- and q-mesh): 31 min on 16 vCPUs (AMD EPYC).", "r²SCAN DFPT electron–phonon coupling with its ground state, Boltzmann resistivity and Eliashberg equations (6 atoms, 360 k-points, 45-point q-mesh, 9,720-point fine k- and q-mesh): 68 min on 60 vCPUs (Intel Xeon).", "r²SCAN DFPT electron–phonon coupling with its ground state, Boltzmann resistivity and Eliashberg equations, stopped early after an imaginary phonon (6 atoms, 288 k-points, 36-point q-mesh): 23 min on 60 vCPUs (Intel Xeon).", "Together these used 100 vCPU-hours."]}}